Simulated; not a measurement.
{"formula": "ZnTiO3", "space_group": "R-3", "property": "Bader charges", "method": {"name": "r²SCAN, with Bader's analysis of the density", "program": "our DFT code", "known_error": "In our tests on over 100 crystals, our DFT code's and VASP's mean charges of an element differed by 0.01 e in the median, and by about 0.3 e at most, in perchlorates, where our DFT code's match a calculation with all the electrons."}, "notes": ["A Bader charge is not an oxidation state: in a salt it's usually smaller, and in an alloy it also counts how the atoms share the space.", "Our own script averages the atoms' charges, and gives any maximum of the density on a bond between two like atoms of a non-metal or metalloid to those atoms.", "The remaining notes are on the crystal's structure and ground state.", "In a wide-gap oxide of Ti, V, Nb, Ta, Mo or W, the gap in r²SCAN is typically 0 to 15% below the measured edge of absorption, by our tests."], "caution": "The crystal's structure or ground state is in some doubt; see the notes after the results.", "values": {"mean_charges_e": {"Zn": 1.4, "Ti": 2.31, "O": -1.24}, "mean_basin_volumes_Å3": {"Zn": 8.8, "Ti": 6.9, "O": 11.9}}, "structure": {"cell": {"a": 5.071, "c": 13.872}, "sites": [["Zn", "6c", 0, 0, 0.1393], ["Ti", "6c", 0, 0, 0.3541], ["O", "18f", 0.0164, 0.3702, 0.9209]], "relaxed_in": "r²SCAN", "starting_structure": "a calculated one from the Materials Project"}, "ground_state": {"method": "r²SCAN", "program": "our DFT code", "energy_above_hull_meV_per_atom": 9, "magnetic_order": "none"}, "notes_on_the_results": {"notes": ["The remaining notes are on the crystal's structure and ground state.", "Only estimates put some other structures of this formula higher, so one may still be lower. They rest partly on a stored DFT result in our DFT code's r²SCAN, and partly on structures that a learned potential relaxed, and DFT didn't."]}, "run_times": {"this_property": ["Our DFT code, r²SCAN single point with Bader charges (10 atoms, 432 k-points): 11 s on 4 vCPUs (AMD EPYC)."]}}